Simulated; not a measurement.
{"formula": "YUC2", "space_group": "R-3m", "property": "electric field gradients and quadrupole couplings", "method": {"name": "r²SCAN", "program": "dft", "known_error": "In our tests on 74 crystals, none a known magnet or with a U, 83 quadrupole couplings lay typically 10% from the measured ones, but small ones can be far off, and in four salts with nearly degenerate d orbitals Fe's Mössbauer splittings were mostly 1.6 to 3 times too large."}, "notes": ["The gradients are for atoms at rest. Vzz is the tensor's principal value of largest size.", "Spin–orbit coupling is left out, which can move the gradients at and beside U. In our tests it moved some heavy elements' by next to nothing, and Bi's in Bi₂Se₃ by over half.", "The gradients are those of the magnetic state, whose order, uneven filling of the orbitals or slight distortion can give a site a gradient or an asymmetry that the structure's symmetry forbids. Where it makes a site's atoms differ, the largest is given.", "The remaining notes are on the crystal's structure and ground state.", "A partly filled 5f shell has several states in r²SCAN, and a calculation can end in one that is up to 0.1 eV per atom above the lowest, with another gap and another ranking of the magnetic orders. In our tests, r²SCAN's volumes for metals with moments on uranium ran from 4% too small to 7% too large. In our tests against measurement, r²SCAN bound uranium's carbides too weakly, by 0.05 to 0.3 eV per atom, and most where they have least carbon.", "DFT can miss strong correlation in the 5f bands of uranium, so the real states at the Fermi level may be quite different.", "r²SCAN can give a metal moments that are too large, or that the real one lacks, and can choose the wrong order."], "caution": "Some of these results are doubtful; see the notes after them.", "structure": {"cell": {"a": 3.589, "c": 17.323}, "sites": [["Y", "3a", 0, 0, 0], ["U", "3b", 0, 0, 0.5], ["C", "6c", 0, 0, 0.2399]], "relaxed_in": "r²SCAN", "starting_structure": "a calculated one from the Alexandria database"}, "values": {"sites": {"Y": {"Vzz_1e21_V_per_m2": -4.44, "asymmetry": 0.01}, "U": {"Vzz_1e21_V_per_m2": null}, "C": {"Vzz_1e21_V_per_m2": 0.57, "asymmetry": 0.03, "Vzz_axis": "along c"}}}, "ground_state": {"method": "r²SCAN", "program": "dft", "energy_above_hull_meV_per_atom": 0, "magnetic_order": "antiferromagnetic"}, "notes_on_the_results": {"notes": ["In 10²¹ V/m², Vzz comes out as +29.7 (asymmetry 0.02) at U. That isn't given as a value, since the f shell may be partly filled, and this calculation can't be relied on for which of its orbitals are filled.", "Among the atoms of C, Vzz lies along 2 different directions.", "By Löwdin's projections, C's p orbital along the axis of Vzz holds 1.08 electrons, and the two across it 1.10 each on average. These counts move charge from anions to cations, so they compare only between sites with like neighbours, and to about 0.03 electron. In our tests an imbalance of under 0.2 electron followed the gradient poorly.", "At Y, a coarser mesh of k-points may change the gradient by up to a quarter, or by 0.04 × 10²¹ V/m² where it is small.", "The remaining notes are on the crystal's structure and ground state.", "The ground state's moments on uranium are the spins alone, without the orbital moments that spin–orbit coupling brings. The real moments on uranium, and their order, may be quite different, and in many such metals they vanish."]}, "run_times": {"this_property": ["r²SCAN single point with electric field gradients, 2 runs (16 atoms, spin-polarised): 73 s (360 k-points) and 2.8 min (756 k-points) on 16 vCPUs (Intel Xeon).", "r²SCAN single point (16 atoms, 1,000 k-points, spin-polarised): 3.4 min on 16 vCPUs (Intel Xeon).", "Together these used 2.0 vCPU-hours."]}}